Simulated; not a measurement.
{"formula": "NaFe(SO4)F·2H2O", "space_group": "P2_1/m", "property": "band gap", "method": {"name": "HSE06, without phonons or spin–orbit coupling", "program": "dft", "known_error": "In our tests on 44 magnetic insulators of 3d metals, HSE06 missed the measured gap, mostly an edge of absorption, by 0.7 eV on average, and was usually too wide."}, "notes": ["Excitations within a partly filled d shell can absorb light far below this gap.", "Coordinates of k are in the reciprocal axes of the conventional cell.", "The remaining notes are on the crystal's structure and ground state.", "r²SCAN+U can choose the wrong magnetic order, or give one to a crystal that really has none."], "values": {"band_gap_eV": 4.3, "gap_type": "direct", "valence_top_at": "Γ", "conduction_bottom_at": "Γ", "least_direct_gap_eV": 4.3, "sizes_of_the_largest_moments_within_atomic_spheres_μB": {"Fe": 3.44}}, "structure": {"cell": {"a": 5.739, "b": 7.355, "c": 7.246, "beta": 113.65}, "sites": [["Na", "2e", 0.3718, 0.25, 0.7986], ["Fe", "2a", 0, 0, 0], ["H", "4f", 0.3037, 0.5913, 0.3807], ["H", "4f", 0.4311, 0.0685, 0.3113], ["S", "2e", 0.8442, 0.25, 0.3039], ["O", "2e", 0.1061, 0.25, 0.4527], ["O", "2e", 0.6621, 0.25, 0.4071], ["O", "4f", 0.2143, 0.5859, 0.8274], ["O", "4f", 0.3399, 0.5469, 0.2681], ["F", "2e", 0.1197, 0.25, 0.9704]], "relaxed_in": "r²SCAN+U (U = 2.5 eV on Fe)", "starting_structure": "a calculated one from the Materials Project"}, "ground_state": {"method": "r²SCAN+U", "program": "dft", "energy_above_hull_meV_per_atom": 0, "band_gap_eV": 3.6, "magnetic_order": "antiferromagnetic"}, "notes_on_the_results": {"notes": ["The valence bands are as high at the zone-boundary point k = (0.5, 0, 0), to within 0.01 eV."]}, "run_times": {"this_property": ["HSE06 single point with band energies (28 atoms, 24 k-points, bands at 6 k-points, spin-polarised): 70 s on 16 vCPUs (AMD EPYC)."]}}